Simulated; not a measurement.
{"material": "amorphous Al₀.₉Ti₀.₁O₁.₅₅ on 4H-SiC", "family": "amorphous insulators on GaN and silicon carbide", "design": {"channel": "4H-SiC", "host": "Al", "guest": "Ti", "share": 0.1, "nitrogen": 0}, "what": "one cell of amorphous Al₀.₉Ti₀.₁O₁.₅₅", "formula": "Al44Ti5O76", "method": "Quenched from the melt with the learned potential PET-MAD, which also gave the vibrations, and relaxed with its cell in r²SCAN (our DFT code). The gap with vibrations is from one snapshot, so its difference from the gap at rest is noisy. A gap is at Γ. It passes over one filled level for every 20 anions, and up to as many empty ones that are spread over fewer than ten atoms. Our DFT code is version 0.2.0, and VASP is version 6.6.1, in our patched build r10. PET-MAD gives forces in two ways, as the gradient of its energy and by a quicker direct prediction, which needn't agree with it. This cell was quenched with the gradient, and the glasses in the method's own check against measurements with the direct forces. The optical permittivity is from r²SCAN in VASP.", "check_against_measurements": {"summary": "Barriers for holes were compared with 18 photoemission values from three groups, mostly of simple oxides on GaN. A change of insulator within one group's values was 0.63 eV off, against 1.03 eV for predicting no change, but among the metal oxides alone it was hardly better than predicting no change. Barriers for electrons failed the same check (1.6 eV off, no better than no change), and oxynitrides, the interface's own dipole and the other properties are unchecked.", "properties": {"barrier for holes": {"bar": "missed, with an error in a change of 0.63 eV, where 0.5 was allowed and predicting no change gives 1.03", "least_change_taken_as_resolved": "0.65 eV"}}, "failed": {"barrier for electrons": "an error in a change of 1.63 eV, against a bar of 0.50 and 1.60 for predicting no change"}}, "known_limit": "Against 12 measured cases on GaN and SiC, ten of this method's conduction edges were within about 0.8 eV, as often high as low. MgO's was about 3 eV too low, and that of an oxide of Al and Ti 1.5 eV too high. So a change in the barrier for electrons between insulators was no better than predicting none.", "caveats": ["By our own rule, a cell is partly crystallised if its cations' strongest Bragg peak is over half a perfect crystal's. Glassy ones have 0.15 to 0.4 of it, and some lie between.", "The hybrid's gaps of these glasses can miss those of real films by about 2 eV either way. Silica's is 9.9 eV against a measured 8.9 (Afanas'ev and Stesmans, 2000), and MgO's barriers on GaN are 2.3 eV for holes and 0.1 for electrons, against a measured 1.2 and 2.8 (Supardan and colleagues, 2019)."], "quench_ps": 14.1, "partly_crystallised": false, "density_g_cm3": 2.944, "optical_permittivity_zz": 2.767, "gap_ev": {"r2scan": 4.196, "hse06": 5.574, "dielectric_dependent_pbe0": 7.537, "dielectric_dependent_pbe0_with_vibrations": 7.228}, "cations": {"Al": {"anions_around": 4.455, "median_bond_angstrom": 1.794}, "Ti": {"anions_around": 4.8, "median_bond_angstrom": 1.898}}, "largest_force_left_ev_angstrom": 0.059, "structure_from_learned_potential": {"lattice_angstrom": [[11.464, 0.0, 0.0], [0.0, 11.464, 0.0], [0.0, 0.0, 11.464]], "sites_fractional": [["O", 0.6236, 0.9953, 0.639], ["O", 0.7805, 0.373, 0.3137], ["Ti", 0.1732, 0.5087, 0.9748], ["O", 0.1295, 0.2279, 0.9892], ["Al", 0.8047, 0.6938, 0.4614], ["O", 0.99, 0.4764, 0.3495], ["O", 0.3216, 0.2727, 0.7497], ["Al", 0.1626, 0.6037, 0.6821], ["Al", 0.9308, 0.0783, 0.4589], ["O", 0.9099, 0.6739, 0.8793], ["O", 0.5523, 0.3217, 0.3443], ["O", 0.211, 0.4985, 0.7771], ["Al", 0.7899, 0.3107, 0.4601], ["Al", 0.9059, 0.5213, 0.8947], ["O", 0.4093, 0.4461, 0.2067], ["Al", 0.6555, 0.1519, 0.6414], ["O", 0.5129, 0.2033, 0.1737], ["Ti", 0.787, 0.7572, 0.93], ["O", 0.6989, 0.8005, 0.4951], ["Al", 0.5776, 0.5417, 0.8021], ["O", 0.3982, 0.875, 0.6429], ["O", 0.6849, 0.597, 0.8959], ["O", 0.0827, 0.5259, 0.574], ["Al", 0.6688, 0.9582, 0.9828], ["O", 0.807, 0.1216, 0.7182], ["O", 0.142, 0.3108, 0.5434], ["Al", 0.8355, 0.7745, 0.2071], ["O", 0.0814, 0.0698, 0.1303], ["O", 0.1887, 0.8734, 0.2709], ["O", 0.0478, 0.0064, 0.3933], ["O", 0.695, 0.2811, 0.0912], ["Al", 0.5755, 0.5271, 0.5478], ["Al", 0.0181, 0.3908, 0.6324], ["O", 0.526, 0.639, 0.0508], ["O", 0.2239, 0.4677, 0.3694], ["O", 0.796, 0.0096, 0.4706], ["Al", 0.0629, 0.8366, 0.3826], ["Al", 0.5709, 0.1702, 0.037], ["O", 0.1394, 0.6902, 0.3783], ["O", 0.1109, 0.2642, 0.3043], ["Al", 0.7571, 0.1899, 0.846], ["O", 0.4835, 0.6701, 0.7981], ["Al", 0.2151, 0.3176, 0.4094], ["O", 0.956, 0.2964, 0.1444], ["O", 0.0322, 0.4371, 0.9328], ["O", 0.6724, 0.2471, 0.5242], ["Al", 0.2224, 0.8287, 0.6596], ["O", 0.628, 0.2345, 0.7725], ["Al", 0.2009, 0.2279, 0.6632], ["O", 0.0194, 0.0766, 0.854], ["Al", 0.3323, 0.4154, 0.8099], ["O", 0.2814, 0.2489, 0.1554], ["Al", 0.6474, 0.2641, 0.2397], ["Al", 0.6866, 0.5719, 0.0502], ["O", 0.4568, 0.2293, 0.9472], ["O", 0.2796, 0.0793, 0.9679], ["O", 0.3771, 0.8406, 0.9504], ["O", 0.74, 0.8922, 0.2206], ["O", 0.21, 0.8885, 0.7966], ["O", 0.375, 0.7912, 0.4135], ["O", 0.8496, 0.6501, 0.6063], ["Al", 0.2716, 0.5094, 0.2275], ["Al", 0.8103, 0.5081, 0.6425], ["O", 0.2421, 0.0969, 0.5992], ["O", 0.6227, 0.8267, 0.9146], ["O", 0.1282, 0.8944, 0.0159], ["Al", 0.2702, 0.7527, 0.314], ["Al", 0.0259, 0.2785, 0.8861], ["O", 0.4809, 0.4277, 0.8093], ["O", 0.8709, 0.2685, 0.9138], ["O", 0.7054, 0.5426, 0.4613], ["Al", 0.1234, 0.2177, 0.1524], ["Ti", 0.6935, 0.99, 0.333], ["O", 0.2903, 0.3932, 0.9571], ["Al", 0.2207, 0.8106, 0.9257], ["Al", 0.8335, 0.3293, 0.0533], ["Al", 0.726, 0.5256, 0.3092], ["O", 0.5187, 0.6694, 0.5555], ["O", 0.9761, 0.8339, 0.2316], ["O", 0.2005, 0.6612, 0.9488], ["O", 0.0792, 0.7311, 0.6935], ["Ti", 0.5273, 0.7808, 0.4186], ["O", 0.0038, 0.0711, 0.5973], ["O", 0.4766, 0.4175, 0.5476], ["Al", 0.1357, 0.0218, 0.5258], ["Al", 0.7436, 0.9165, 0.5844], ["O", 0.3345, 0.6499, 0.2203], ["Al", 0.4963, 0.7412, 0.9386], ["Al", 0.4049, 0.996, 0.9339], ["O", 0.9079, 0.2211, 0.4135], ["O", 0.8685, 0.8917, 0.6833], ["O", 0.5553, 0.6761, 0.308], ["Al", 0.0896, 0.9184, 0.164], ["O", 0.7775, 0.6997, 0.0823], ["O", 0.5536, 0.9428, 0.3817], ["O", 0.911, 0.4665, 0.7504], ["O", 0.6398, 0.5124, 0.185], ["O", 0.8754, 0.3926, 0.5579], ["O", 0.8139, 0.657, 0.3091], ["O", 0.7134, 0.1334, 0.2823], ["O", 0.0714, 0.2846, 0.7394], ["Al", 0.462, 0.0136, 0.6518], ["Al", 0.4886, 0.5878, 0.1951], ["Al", 0.9498, 0.766, 0.6281], ["O", 0.2857, 0.6845, 0.6455], ["Al", 0.9362, 0.0351, 0.7315], ["O", 0.3537, 0.2581, 0.3949], ["O", 0.94, 0.7868, 0.4717], ["O", 0.4488, 0.059, 0.7976], ["O", 0.1572, 0.8738, 0.5285], ["O", 0.4883, 0.1657, 0.6045], ["O", 0.817, 0.904, 0.9693], ["O", 0.8177, 0.4775, 0.0194], ["Al", 0.4301, 0.7255, 0.6638], ["Al", 0.4706, 0.2215, 0.7885], ["O", 0.6962, 0.1064, 0.9546], ["O", 0.1597, 0.4923, 0.1293], ["Al", 0.4144, 0.2922, 0.2493], ["Al", 0.4958, 0.2818, 0.4848], ["Al", 0.1034, 0.5502, 0.4217], ["Al", 0.3049, 0.238, 0.0009], ["Ti", 0.9618, 0.3338, 0.3001], ["Al", 0.1226, 0.0504, 0.9707], ["O", 0.662, 0.5111, 0.6779], ["O", 0.5277, 0.0113, 0.0301]]}, "structure_after_r2scan": {"lattice_angstrom": [[11.315, -0.101, -0.244], [-0.101, 11.288, 0.126], [-0.244, 0.126, 11.677]], "sites_fractional": [["O", 0.6303, 0.989, 0.6281], ["O", 0.7734, 0.3803, 0.3142], ["Ti", 0.1748, 0.5054, 0.9773], ["O", 0.1308, 0.2278, 0.9912], ["Al", 0.8093, 0.6938, 0.4577], ["O", 0.9891, 0.4796, 0.3499], ["O", 0.3221, 0.2733, 0.7568], ["Al", 0.1675, 0.5974, 0.6808], ["Al", 0.9348, 0.0839, 0.4581], ["O", 0.9093, 0.6732, 0.8765], ["O", 0.5525, 0.3285, 0.3451], ["O", 0.2137, 0.4992, 0.7848], ["Al", 0.7829, 0.3128, 0.4577], ["Al", 0.9075, 0.5186, 0.8896], ["O", 0.401, 0.4466, 0.2072], ["Al", 0.6428, 0.143, 0.6406], ["O", 0.5122, 0.2145, 0.1727], ["Ti", 0.7914, 0.7591, 0.9304], ["O", 0.7012, 0.7989, 0.4852], ["Al", 0.5772, 0.545, 0.7994], ["O", 0.383, 0.8822, 0.6477], ["O", 0.679, 0.6011, 0.8985], ["O", 0.0874, 0.517, 0.5738], ["Al", 0.6836, 0.9512, 0.0217], ["O", 0.8104, 0.1181, 0.7221], ["O", 0.1489, 0.296, 0.5396], ["Al", 0.831, 0.7781, 0.1987], ["O", 0.0774, 0.0699, 0.1287], ["O", 0.1883, 0.8787, 0.2745], ["O", 0.0534, 0.0148, 0.3983], ["O", 0.6988, 0.28, 0.0928], ["Al", 0.5716, 0.5306, 0.5475], ["Al", 0.008, 0.3933, 0.6397], ["O", 0.519, 0.639, 0.048], ["O", 0.2254, 0.4676, 0.372], ["O", 0.8026, 0.0037, 0.4536], ["Al", 0.0669, 0.8415, 0.3849], ["Al", 0.5791, 0.1689, 0.0472], ["O", 0.1429, 0.6918, 0.3811], ["O", 0.1068, 0.2664, 0.3033], ["Al", 0.7572, 0.1729, 0.8484], ["O", 0.4859, 0.6766, 0.7934], ["Al", 0.2164, 0.3132, 0.4096], ["O", 0.9568, 0.2947, 0.1439], ["O", 0.034, 0.4318, 0.928], ["O", 0.6684, 0.244, 0.5256], ["Al", 0.2201, 0.8242, 0.6657], ["O", 0.6282, 0.2245, 0.7725], ["Al", 0.201, 0.2292, 0.6677], ["O", 0.0247, 0.0838, 0.8532], ["Al", 0.3341, 0.4148, 0.82], ["O", 0.2783, 0.2452, 0.1603], ["Al", 0.6471, 0.2829, 0.2376], ["Al", 0.6897, 0.5648, 0.047], ["O", 0.4617, 0.2279, 0.9549], ["O", 0.2841, 0.0786, 0.9751], ["O", 0.3792, 0.8432, 0.9465], ["O", 0.7342, 0.9055, 0.18], ["O", 0.1994, 0.8876, 0.7968], ["O", 0.3833, 0.7937, 0.4099], ["O", 0.8515, 0.6507, 0.6027], ["Al", 0.2653, 0.5109, 0.231], ["Al", 0.8043, 0.5081, 0.6369], ["O", 0.2515, 0.0893, 0.6186], ["O", 0.6288, 0.8319, 0.9321], ["O", 0.1309, 0.8938, 0.0199], ["Al", 0.271, 0.7549, 0.3134], ["Al", 0.0255, 0.2667, 0.8809], ["O", 0.4857, 0.4219, 0.8133], ["O", 0.8711, 0.2624, 0.9122], ["O", 0.7044, 0.5405, 0.4661], ["Al", 0.1168, 0.2222, 0.1526], ["Ti", 0.7004, 0.9909, 0.3137], ["O", 0.2977, 0.393, 0.9643], ["Al", 0.2193, 0.8131, 0.9272], ["Al", 0.8362, 0.3231, 0.046], ["Al", 0.6997, 0.5373, 0.3116], ["O", 0.5207, 0.6771, 0.5555], ["O", 0.9715, 0.8397, 0.2341], ["O", 0.2013, 0.6606, 0.9534], ["O", 0.0827, 0.7227, 0.692], ["Ti", 0.5355, 0.7738, 0.4095], ["O", 0.0101, 0.0773, 0.5984], ["O", 0.4722, 0.4178, 0.5427], ["Al", 0.139, 0.0241, 0.5316], ["Al", 0.7462, 0.9186, 0.5731], ["O", 0.3306, 0.6541, 0.2199], ["Al", 0.499, 0.7439, 0.9353], ["Al", 0.4128, 0.0008, 0.9406], ["O", 0.9041, 0.2272, 0.413], ["O", 0.8769, 0.8933, 0.6727], ["O", 0.5591, 0.649, 0.3122], ["Al", 0.0878, 0.9179, 0.1627], ["O", 0.7832, 0.6926, 0.0811], ["O", 0.5624, 0.93, 0.3505], ["O", 0.9092, 0.467, 0.7467], ["O", 0.6356, 0.5029, 0.176], ["O", 0.8698, 0.3919, 0.5587], ["O", 0.8005, 0.6666, 0.3074], ["O", 0.7069, 0.1406, 0.2804], ["O", 0.0726, 0.2861, 0.7373], ["Al", 0.4041, 0.036, 0.6571], ["Al", 0.4829, 0.5838, 0.186], ["Al", 0.9547, 0.767, 0.624], ["O", 0.2886, 0.6815, 0.6418], ["Al", 0.9409, 0.0359, 0.7291], ["O", 0.3538, 0.2521, 0.3926], ["O", 0.9452, 0.7857, 0.469], ["O", 0.443, 0.0653, 0.8017], ["O", 0.1573, 0.8743, 0.5328], ["O", 0.4802, 0.1628, 0.5974], ["O", 0.8343, 0.9005, 0.9765], ["O", 0.819, 0.4727, 0.0097], ["Al", 0.4327, 0.7355, 0.6583], ["Al", 0.4753, 0.23, 0.8028], ["O", 0.7038, 0.0995, 0.9671], ["O", 0.155, 0.4853, 0.1286], ["Al", 0.4116, 0.2909, 0.2514], ["Al", 0.4969, 0.2815, 0.4826], ["Al", 0.1072, 0.5486, 0.4252], ["Al", 0.3096, 0.2363, 0.0116], ["Ti", 0.9566, 0.3378, 0.2975], ["Al", 0.1252, 0.0536, 0.9766], ["O", 0.6585, 0.5152, 0.6792], ["O", 0.5325, 0.0108, 0.0455]]}, "run_times": ["r²SCAN and HSE06 on the channel's crystal in our DFT code (8 atoms): 8 s on 16 vCPUs (Intel Xeon).", "melt and quench of the insulator on the channel with PET-MAD, 10 runs (292 atoms): 1,363 to 2,437 s each on 16 vCPUs (AMD EPYC).", "r²SCAN relaxation of the stack in our DFT code, 10 runs (388 atoms): 156 to 417 s each on 16 vCPUs (AMD EPYC, Intel Xeon).", "melt, quench and vibrations of the glass with PET-MAD, on its energy's gradient, 6 runs (125 atoms): 5,654 to 5,824 s each on 4 vCPUs (AMD EPYC).", "r²SCAN relaxation of the glass in our DFT code, 6 runs (125 atoms): 121 to 263 s each on 16 vCPUs (AMD EPYC, Intel Xeon).", "levels of the glass in our DFT code, once with HSE06 and twice with dielectric-dependent PBE0, 6 runs (125 atoms): 168 to 220 s each on 16 vCPUs (AMD EPYC)."]}